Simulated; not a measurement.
{"formula": "Ba6Au3Sb", "space_group": "P2_1/m", "property": "electric field gradients and quadrupole couplings", "method": {"name": "r²SCAN", "program": "dft", "known_error": "These runs use's own PAW data, which differ from the ground state's."}, "notes": ["The gradients are for atoms at rest. Vzz is the tensor's principal value of largest size. A coupling is the size of eQVzz/h, for the isotope's tabulated quadrupole moment Q (Stone, IAEA, INDC(NDS)-0833, 2021). A site's number counts its element's sites in the structure's order.", "Spin–orbit coupling is left out, which can move the gradients at and beside Au and Sb. In our tests it moved some heavy elements' by next to nothing, and Bi's in Bi₂Se₃ by over half."], "caution": "Some of these results are doubtful; see the notes after them.", "structure": {"cell": {"a": 13.369, "b": 4.833, "c": 13.805, "beta": 107.85}, "sites": [["Ba", "2e", 0.0247, 0.25, 0.3888], ["Ba", "2e", 0.1045, 0.25, 0.9381], ["Ba", "2e", 0.3806, 0.25, 0.5405], ["Ba", "2e", 0.5789, 0.25, 0.9012], ["Ba", "2e", 0.696, 0.25, 0.2424], ["Ba", "2e", 0.7654, 0.25, 0.7291], ["Au", "2e", 0.0628, 0.25, 0.1658], ["Au", "2e", 0.3456, 0.25, 0.9234], ["Au", "2e", 0.816, 0.25, 0.4982], ["Sb", "2e", 0.4497, 0.25, 0.3074]], "relaxed_in": "r²SCAN", "starting_structure": "a calculated one from the Alexandria database"}, "values": {"sites": {"Ba1": {"Vzz_1e21_V_per_m2": 1.57, "asymmetry": 0.63, "isotope": "137Ba", "quadrupole_coupling_size_MHz": 8.97, "highest_NQR_line_MHz": 4.77}, "Ba2": {"Vzz_1e21_V_per_m2": 1.8, "asymmetry": 0.56, "isotope": "137Ba", "quadrupole_coupling_size_MHz": 10.3, "highest_NQR_line_MHz": 5.39}, "Ba3": {"Vzz_1e21_V_per_m2": 6.18, "asymmetry": 0.36, "isotope": "137Ba", "quadrupole_coupling_size_MHz": 35.3, "highest_NQR_line_MHz": 18.0}, "Ba4": {"Vzz_1e21_V_per_m2": 10.5, "asymmetry": 0.48, "isotope": "137Ba", "quadrupole_coupling_size_MHz": 60.0, "highest_NQR_line_MHz": 31.1}, "Ba5": {"Vzz_1e21_V_per_m2": -4.67, "asymmetry": 0.03, "isotope": "137Ba", "quadrupole_coupling_size_MHz": 26.6, "highest_NQR_line_MHz": 13.3}, "Ba6": {"Vzz_1e21_V_per_m2": 10.0, "asymmetry": 0.28, "isotope": "137Ba", "quadrupole_coupling_size_MHz": 57.1, "highest_NQR_line_MHz": 28.9}, "Au1": {"Vzz_1e21_V_per_m2": 3.2, "asymmetry": 0.22, "Vzz_axis": "at 53° to its shortest bond (to Ba)", "isotope": "197Au", "quadrupole_coupling_size_MHz": 42.3, "highest_NQR_line_MHz": 21.3}, "Au2": {"Vzz_1e21_V_per_m2": 5.12, "asymmetry": 0.41, "Vzz_axis": "at 27° to its shortest bond (to Ba)", "isotope": "197Au", "quadrupole_coupling_size_MHz": 67.8, "highest_NQR_line_MHz": 34.8}, "Au3": {"Vzz_1e21_V_per_m2": -7.95, "asymmetry": 0.87, "Vzz_axis": "towards a neighbouring Ba", "isotope": "197Au", "quadrupole_coupling_size_MHz": 105, "highest_NQR_line_MHz": 58.7}, "Sb": {"Vzz_1e21_V_per_m2": -4.58, "asymmetry": 0.37, "isotope": "121Sb", "quadrupole_coupling_size_MHz": 60.1, "highest_NQR_line_MHz": 17.6}}}, "ground_state": {"method": "r²SCAN", "program": "dft", "energy_above_hull_meV_per_atom": 41, "magnetic_order": "none"}, "notes_on_the_results": {"notes": ["By Löwdin's projections in the DFT code, Au1's d orbitals hold 9.72 electrons, and dxy + dx²−y² − (dxz + dyz)/2 − dz² is +0.01, with z along the axis of Vzz; Au2's d orbitals hold 9.70 electrons, and dxy + dx²−y² − (dxz + dyz)/2 − dz² is +0.01, with z along the axis of Vzz; Au3's d orbitals hold 9.71 electrons, and dxy + dx²−y² − (dxz + dyz)/2 − dz² is 0.00, with z along the axis of Vzz. These counts move charge from anions to cations, so they compare only between sites with like neighbours, and to about 0.03 electron. A positive imbalance makes Vzz more positive, but uneven p orbitals, which aren't counted, often outweigh it.", "The gradient at Au1, Au2 and Au3 is less sure than the known error says. Those of linear gold(I) were 11 to 38% too small, and those of square-planar gold(III) up to 1.9 mm/s off, most of all where the measured one is near zero.", "At Ba1, Ba2, Ba3, Ba4, Ba5, Ba6 and Sb, a coarser mesh of k-points may change the gradient by up to a quarter, or by 0.04 × 10²¹ V/m² where it is small.", "Where the asymmetry is near 1, Vzz's sign and axis say little."]}, "run_times": {"this_property": ["r²SCAN single point with electric field gradients (20 atoms, 224 k-points): 2.8 min on 16 vCPUs (Intel Xeon).", "r²SCAN single point with electric field gradients on a coarser k-mesh as a check (20 atoms, 100 k-points): 3.1 min on 4 vCPUs (Intel Xeon).", "r²SCAN single point (20 atoms, 100 k-points): 70 s on 16 vCPUs (Intel Xeon).", "Together these used 76 vCPU-minutes."]}}